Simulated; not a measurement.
{"formula": "LuPtBi", "space_group": "F-43m", "property": "relaxed structure and ground state", "method": {"name": "PBE0", "program": "dft", "in_general": "The crystal is relaxed with density functional theory in a plane-wave PAW code, using PBE0, a hybrid functional with a quarter of exact exchange, with spin. DFT starts from a learned potential's guess (PET-MAD or PET-OMat) where that lies near the starting structure, and from the starting structure too where the guess goes far. A few collinear magnetic orders are tried wherever a moment survives, and the relaxation keeps the starting symmetry unless such an order lowers it. All this is at 0 K, for perfectly ordered crystals, without zero-point energy, spin–orbit coupling, a Hubbard U or long-range dispersion forces. Here r²SCAN relaxes each crystal first and searches its magnetic orders. PBE0 then relaxes it again on a coarser k-mesh, and its energy is corrected to the usual mesh by the change that r²SCAN shows between the two. In HSE06, where we tested it, that leaves an error of about 2 meV per atom in an insulator, and up to 20 in a metal. Where both functionals give a crystal no moments and a gap of over 0.15 eV, and r²SCAN shows that the coarser mesh displaces its structure, that is corrected in the same way."}, "notes": ["PBE0 began from r²SCAN's result, and ran on a coarser k-mesh. Its energy is corrected to the usual mesh by the change that r²SCAN shows between the two, which in a metal leaves it uncertain by 5 to 20 meV per atom."], "caution": "Some of these results are doubtful; see the notes after them.", "structure": {"cell": {"a": 6.619}, "sites": [["Lu", "4a", 0, 0, 0], ["Pt", "4c", 0.25, 0.25, 0.25], ["Bi", "4b", 0.5, 0.5, 0.5]], "relaxed_in": "PBE0", "starting_structure": "a calculated one from the Materials Project", "before_relaxation": {"space_group": "F-43m", "cell": {"a": 6.612}, "sites": [["Lu", "4a", 0, 0, 0], ["Pt", "4c", 0.25, 0.25, 0.25], ["Bi", "4b", 0.5, 0.5, 0.5]]}}, "values": {"volume_Å3_per_atom": 24.16, "density_g_per_cm3": 13.27, "formation_energy_eV_per_atom": -1.19, "magnetic_order": "none"}, "notes_on_the_results": {"notes": ["Relaxed LuPtBi: space group F-43m, 3 atoms in the primitive cell, 24.16 Å³ per atom, 13.27 g/cm³", "Neighbours: Lu has 4 Pt at 2.87 Å and 6 Bi at 3.31 Å. Pt has 4 Lu at 2.87 Å and 4 Bi at 2.87 Å. Bi has 4 Pt at 2.87 Å and 6 Lu at 3.31 Å.", "Formation energy: −1.190 eV per atom, from hcp Lu (space group P6_3/mmc, ferromagnetic in the lowest state that our search found in PBE0, unlike the real metal), fcc Pt (space group Fm-3m, ferromagnetic in the lowest state that our search found in PBE0, unlike the real metal) and rhombohedral Bi (space group R-3m).", "Magnetism: no moments. No lower state with moments came from a search in r²SCAN, or from a start with high spins in PBE0.", "r²SCAN had relaxed the crystal to 24.19 Å³ per atom.", "Band gap (PBE0): not settled. The run ends with no gap, but an unscreened hybrid keeps a slight overlap of bands that its start had, so a gap of a few tenths of an eV isn't ruled out."]}, "run_times": {"this_calculation": ["r²SCAN single point, 6 runs (3 atoms): from 4 s (432 k-points, light settings) to 9 s (432 k-points, spin-polarised, light settings) on 4 vCPUs (AMD EPYC), summing to 37 s.", "r²SCAN relaxation, 2 runs (3 atoms): 6 s (8×8×8 k-mesh, 4 steps) and 13 s (14×14×14 k-mesh, 3 steps) on 4 vCPUs (AMD EPYC).", "PBE0 single point, 3 runs (3 atoms, 7×7×7 k-mesh): from 37 s to 8.9 min (spin-polarised) on 16 vCPUs (AMD EPYC), summing to 10 min.", "PBE0 single point, with its SCF unconverged, 2 runs (3 atoms, 7×7×7 k-mesh, spin-polarised): 7.1 to 7.3 min each on 16 vCPUs (AMD EPYC).", "PBE0 relaxation (3 atoms, 7×7×7 k-mesh, 4 steps): 1.7 min on 16 vCPUs (AMD EPYC).", "Together these used 7.1 vCPU-hours."]}}